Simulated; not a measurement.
{"defect": "a dangling bond on Ga, backed by three N", "passivant": "OH", "place": "0.8 Å into the GaN from interface 1, the Ga face, (0001), of GaN under Al₂SiO₅", "stack": "Al₂SiO₅ on GaN(0001)", "series": ["one dangling bond's passivants (at H165, a dangling bond on Ga, backed by three N) in a stack of Al₂SiO₅ on GaN(0001), by the passivant"], "model": "The clean cell has 275 atoms and is 11.5 × 11.5 Å in the plane. It repeats 13 Å of GaN and 11 Å of amorphous Al₂SiO₅, with no vacuum. The cell is a periodic stack of 13 Å of GaN(0001), at its own r²SCAN lattice in the plane, and 11 Å of amorphous Al₂SiO₅, of about 2.8 g/cm³. The channel's two faces have 14 Ga–O, 7 N–Al, 5 N–Si, 3 N–H and 1 Ga–H bonds. The film has just enough oxygen to close every shell. The learned potentials NEP89 and PET-MAD melted the film and cooled it over about 110 ps, with restraints that kept the faces' chosen bonds, the layers and a small dipole, and kept it from crystallising. It was chosen from several such quenches for a clean gap and a weak field in the channel, in r²SCAN. r²SCAN made and undid 12 defects in it, to let it settle, and relaxed its atoms and its period. A real interface has many local structures, and this is only one model.", "method": "Plane-wave PAW DFT in our DFT code, with waves that fade out about a cutoff of 510 eV and end at 561, the one k-point (¼, ¼, ¼) and 0.01 eV of Gaussian smearing. The meta-GGA r²SCAN and the screened hybrid HSE06 each relaxed all the atoms, at a fixed lattice. The learned potential PET-MAD, which knows no charge, relaxed 12 starts of the bare defect and 54 with the passivant, and proposed their forms. Rough neutral single points, and then the relaxed states' orbitals, suggested which charges could be stable with the Fermi level between about -0.8 and 4.8 eV on HSE06's scale below. No charge past ±4 was tried, nor past ±2 in a cell that differs from the clean one only by an O atom or an added H. r²SCAN relaxed the likeliest forms, and any that were built by rule, with the charge +1, 0 or −1 when bare and 0 with the passivant. In each charge that the passivated one held, it also relaxed any new form among the lowest two that another learned potential found from those forms and 32 or more distortions. For the passivated defect that search had two rounds, whose starts and forms are counted together, repeats included. The second had more and other distortions, and handed up to twice as many forms to r²SCAN. HSE06 relaxed the lowest of them, and further starts. Each charge's lowest state was then solved again with a free spin and a search for lower electronic states. A charge counts only if it stays at the defect, and its periodic images are removed by this study's own solution of Komsa and Pasquarello's model for layered dielectrics. The single points are only of the charges that HSE06 holds. So small a cell can't show a shallow level. A layer's band edges are calculated apart, in the same functional on a k-mesh, and lined up by the potential at its inner atoms. They are the bulk material's, and lack a thin layer's confinement, though a monolayer's are those of the lone sheet. A crystal's have r²SCAN's shift from spin–orbit coupling, which nothing else has, and a glass's lie in the tails of its bands. No energy has vibrations or temperature.", "known_errors": "Against 10 measured activation energies of H₂'s reaction with dangling bonds and of the H's loss, with zero-point terms, HSE06 was 0.35 eV off on average (16% of their size). That missed our marks, but beat predicting no change between like cases. The others' mean misses were: HISS 0.36 eV (17%), r²SCAN 0.39 eV (18%). At the Si and Ge of a channel, its barriers counted from H₂ in the gas were on average 0.33 eV too low (21%), and its energies to free an H atom 0.48 eV too high (18%). Some of the measured barriers count from H₂ dissolved in the oxide, which could move that first error by 0.1 eV (6%) either way. Those are all in Si, SiGe, SiC or SiO₂, and no other material's, passivant's or step's energy was checked. r²SCAN's anharmonic X–H stretches were on average 2.6% from 12 measured ones, some of them on free surfaces. That failed our check, as it did no better between like cases than predicting no change. Against 10 measured levels of dangling bonds at Si and SiC under SiO₂, HSE06 was 0.58 eV off on average (28% of the gap). That failed our check, as it did no better between like cases than predicting no change. On Si its +1/0 levels were on average 0.31 eV too low (28%), and its 0/−1 levels 0.13 eV too high (12%). On SiC those of a C adatom over a second-layer C, which may not be the measured centre, were 2.01 eV too high (62%). On the hollow site, which was tried afterwards, its +1/0 level was 0.43 eV too low (13%), and its 0/−1 level 0.92 eV too high (28%). Against 46 measured levels of main-group defects in bulk crystals, placed in the middle of such stacks' channels, HSE06 gave a value for 43, and was 0.13 eV off on average (7% of the gap). That missed our marks, but beat predicting no change between like cases. Against 24 measured levels of transition metals placed likewise, HSE06 was 0.18 eV off on average (13% of the gap). That passed our check. Against 9 measured levels in insulators, which are less surely assigned, HSE06 gave a value for 7, and was 0.54 eV off on average (8% of the insulator's calculated gap), mostly too low. That missed our marks, but beat predicting no change between like cases. Against 36 measured valence offsets at insulators, HSE06 was 0.73 eV off on average (36% of their size), mostly too low. That missed our marks, but beat predicting no change between like cases. HSE06's isotropic hyperfine couplings were a median of 22% from 9 measured ones. That missed our marks, but beat predicting no change between like cases. A 4×4 k-mesh moved r²SCAN's formation energies of seven defects by up to 0.03 eV (about 1%) in a stack on Si that is 12 Å wide, and a Si vacancy's by 0.18 eV (about 5%) in one of 11 Å. The search for forms had one round unless the method says two, and it can miss a lower one, above all in a glass. After one round, a harder search put some charge over 0.1 eV lower in r²SCAN in 18 of 70 random defects, by 0.55 eV on average (19% of those formation energies) and up to 1.3. After two, a third round did so in 8 of 50 others, by 0.47 eV on average (23% of those formation energies) and up to 1.0. A state with fewer than two unpaired electrons had our DFT code's light search for lower electronic states, and its standard one lowered none of 180 such states. In 139 defects, VASP's r²SCAN levels on the same structures differed by 0.02 eV on average (0.8% of the first layer's HSE06 gap). In 73 cases drawn at random, a wider search from another seed found a passivated form over 0.1 eV lower in r²SCAN for 21, by up to 3.44 eV (74% of its binding energy). In 69 cases, VASP's r²SCAN binding energy on the same structures differed by 0.03 eV on average (0.5%).", "notes": ["The stack was built round an H atom at this site, so a larger passivant may have less room than one that was there as the insulator grew.", "In each charge the search preferred forms in which the passivant stays as a cap on that atom. One with other bonds can be lower.", "In HSE06 the passivant isn't only a cap, as it also bonds to other atoms: in charge 0, Al170. Such a charge's energies aren't those of one bond.", "Bare: At a level outside the gap of GaN, one of the two charges would in time give its carrier to those bands. It stays at the defect here, since this thin cell's gap is wider or its own atoms hold it.", "With the passivant: No other charge was run, as no form had an orbital at the defect that could take one in that range. This cell can't show a shallow level.", "With the passivant: The defect may have further levels in its own layer's wider gap, since a charge whose orbital lies in the bands of GaN can't be kept on it here.", "With the passivant: In charge 0 it lies 0.2 Å into the amorphous Al₂SiO₅ from interface 1, the Ga face, (0001), of GaN under Al₂SiO₅."], "conventions": "Edges, levels and orbitals count from each functional's own valence edge of GaN, where that layer comes nearest to the bare defect. A built-in field makes that edge vary with depth, which moves any energy that changes the charge. A binding energy is what it takes to remove the passivant, and a reaction energy is negative where passivation gives energy off. An energy at an edge or at mid-gap has the Fermi level there in GaN, and each defect in its lowest held charge. Atoms keep their numbers in the clean stack, added ones follow those, and z runs across the layers. Each near atom is at its periodic image nearest the defect, so a bond may cross the cell's edge. An IAO charge is an atom's charge in our DFT code's intrinsic atomic orbitals.", "band_edges_eV": {"HSE06": {"GaN": {"valence": 0.0, "conduction": 3.21}, "amorphous Al₂SiO₅": {"valence": -0.78, "conduction": 4.93}}, "HISS": {"GaN": {"valence": 0.0, "conduction": 4.06}, "amorphous Al₂SiO₅": {"valence": -1.03, "conduction": 5.73}}, "TASK": {"GaN": {"valence": 0.0, "conduction": 3.11}, "amorphous Al₂SiO₅": {"valence": -0.62, "conduction": 5.9}}, "r²SCAN": {"GaN": {"valence": 0.0, "conduction": 2.36}, "amorphous Al₂SiO₅": {"valence": -0.51, "conduction": 4.11}}, "G₀W₀ from HSE06, in the bulk crystal, on HSE06's scale, with no like correction to the defect's levels": {"known_error": "G₀W₀'s edges aren't shown to be better than the hybrids'. It has no vertex terms or vibrations, its gap of Si is 1.41 eV, or 26% over the 1.12 measured at room temperature, and a start from r²SCAN made seven crystals' gaps 6 to 15% narrower.", "GaN": {"valence": -0.8, "conduction": 3.11}}}, "binding_energy_eV": {"against a free OH radical": {"with both in charge 0": {"HSE06": 4.17, "HISS": 4.31, "r²SCAN": 4.33}, "at the valence edge": {"HSE06": 1.26, "HISS": 0.9, "r²SCAN": 2.1}, "at mid-gap": {"HSE06": 2.86, "HISS": 2.93, "r²SCAN": 3.28}, "at the conduction edge": {"HSE06": 4.17, "HISS": 4.31, "r²SCAN": 4.33}}}, "reaction_energy_at_mid-gap_eV": {"exchanging atoms with O₂ molecules and H₂ molecules": {"HSE06": -2.47, "HISS": -2.7, "r²SCAN": -2.83}, "from H₂O, giving off 1/2 H₂": {"HSE06": 0.14, "HISS": 0.06, "r²SCAN": -0.35}}, "effect on the gap of GaN": {"bare, it has a deep level in the gap; with the passivant, it is neutral across the gap": ["HSE06", "HISS", "r²SCAN"]}, "lowest_held_charges_as_the_Fermi_level_rises_through_that_gap": {"bare": {"HSE06": ["+1", "0"], "HISS": ["+1", "0"], "TASK": ["+1", "0"], "r²SCAN": ["+1", "0"]}, "passivated": {"HSE06": ["0"], "HISS": ["0"], "r²SCAN": ["0"]}}, "charge_transition_levels_eV": {"bare": {"+1/0": {"HSE06": 2.92, "HISS": 3.4, "TASK": 2.41, "r²SCAN": 2.23}, "0/−1": {"HSE06": 3.53, "HISS": 4.13, "TASK": 3.28, "r²SCAN": 2.9}}, "passivated": "No deep level was found."}, "agreement_of_the_functionals": {"spread_of_the_binding_energy_at_mid-gap": "0.42 eV, or 15% of HSE06's binding energy", "all_give_the_reaction_with_the_elements_one_sign": true, "all_give_one_effect_on_the_gap": true}, "bare_at_mid-gap_in_HSE06": [{"charge": "+1", "net_spin_moment_mu_B": 0, "atoms": [{"atom": "Ga150", "bonds_angstrom": {"N132": 1.87, "N135": 1.879, "N134": 1.885}, "bond_angles_degrees": [117.0, 117.3, 118.8], "iao_charge": 0.95, "iao_charge_in_the_clean_stack": 0.69}], "largest_move_of_a_host_atom_angstrom": {"within 5 Å": 0.34, "beyond": 0.14}, "included_correction_for_periodic_images_eV": 0.12}], "passivated_in_HSE06": [{"charge": "0", "net_spin_moment_mu_B": 0, "atoms": [{"atom": "O276", "bonds_angstrom": {"H277": 0.965, "Ga150": 1.888, "Al170": 1.957}, "bond_angles_degrees": [103.2, 105.8, 150.4], "iao_charge": -0.73}, {"atom": "H277", "bonds_angstrom": {"O276": 0.965}, "iao_charge": 0.38}, {"atom": "Ga150", "bonds_angstrom": {"O276": 1.888, "N132": 1.93, "N134": 1.945, "N135": 1.952}, "bond_angles_degrees": [91.3, 108.1, 109.9, 112.1, 114.1, 120.3], "iao_charge": 0.95, "iao_charge_in_the_clean_stack": 0.69}, {"atom": "O154", "bonds_angstrom": {"Si238": 1.579, "Ga139": 1.811}, "bond_angles_degrees": [161.2], "iao_charge": -0.87, "iao_charge_in_the_clean_stack": -0.85}, {"atom": "Al235", "bonds_angstrom": {"O157": 1.712, "O203": 1.783, "O153": 1.796, "O185": 1.835}, "bond_angles_degrees": [95.0, 106.8, 107.5, 109.5, 115.9, 120.0], "iao_charge": 1.34, "iao_charge_in_the_clean_stack": 1.32}], "new_bonds_angstrom": {"Ga150–O276": 1.89, "Al170–O276": 1.96, "O198–Al246": 2.09, "Al206–O249": 2.18, "O276–H277": 0.97}, "broken_bonds_angstrom": {"O154–Al235": 2.68}, "largest_move_of_a_host_atom_angstrom": {"within 5 Å": 0.76, "beyond": 0.18}, "included_correction_for_periodic_images_eV": 0.0, "near_atoms_angstrom": {"O276": [-0.06, 0.07, 0.62], "H277": [0.48, -0.72, 0.53], "Ga150": [-0.42, 0.65, -1.15], "N134": [0.94, -0.55, -1.86], "Al170": [-0.41, 0.17, 2.54], "O164": [0.46, -2.62, 0.49], "Ga149": [0.49, -2.36, -1.36], "O175": [-1.12, 1.79, 1.84], "N132": [-2.18, 0.2, -1.78], "O154": [2.8, -0.08, 0.58], "Ga139": [2.7, -0.02, -1.22], "N135": [-0.03, 2.48, -1.68], "O198": [1.37, -0.04, 2.83], "O247": [-1.19, -1.47, 2.53], "O161": [-2.48, -1.97, 0.55], "Ga146": [-2.63, -1.6, -1.23], "Al212": [-1.1, -2.95, 1.36], "Si238": [2.76, 0.36, 2.1], "Al206": [1.69, -3.53, 1.43], "Ga117": [-2.19, 0.21, -3.75], "O153": [3.27, -2.92, 0.77], "Ga120": [0.01, 2.5, -3.69], "O203": [3.63, -0.79, 2.9], "Al235": [4.4, -1.9, 1.73], "O157": [5.66, -1.34, 0.73], "O185": [5.16, -2.98, 3.01]}}], "hydrogen's_vibrations_in_r²SCAN": {"charge": "0", "stretches_with_only_that_bond's_atoms_moving_per_cm": [{"bond": "O276–H277", "length_angstrom": 0.966, "with_H": {"harmonic": 3707, "anharmonic_fundamental": 3518}, "with_D": {"harmonic": 2699, "anharmonic_fundamental": 2598}}]}, "higher_forms_with_the_passivant": {"charge 0": {"r²SCAN": [{"eV_higher": 0.3, "net_spin_moment_mu_B": 0, "new_bonds_angstrom": {"Ga150–O276": 1.86, "Al170–O276": 1.98, "O276–H277": 0.98}}]}}, "run_times": ["r²SCAN relaxation in our DFT code, 13 runs (274 to 276 atoms): 86 to 349 s each on 16 vCPUs (AMD EPYC, AMD EPYC 9755, Intel Xeon, Intel Xeon 6975P-C).", "search of the defect's forms with the learned potential PET-MAD, 3 runs (274 to 276 atoms): 142 to 466 s each on 16 vCPUs (AMD EPYC).", "r²SCAN single point with a search for lower states in our DFT code, 5 runs (274 to 276 atoms): 134 to 237 s each on 16 vCPUs (AMD EPYC, Intel Xeon 6975P-C).", "r²SCAN rough single points on the proposed forms in our DFT code, 4 runs (274 to 276 atoms): 28 to 298 s each on 16 vCPUs (AMD EPYC, Intel Xeon).", "HSE06 relaxation in our DFT code, 2 runs (275 to 276 atoms): 426 to 1,371 s each on 16 vCPUs (AMD EPYC, AMD EPYC 9755).", "HSE06 single point with a search for lower states in our DFT code, 4 runs (274 to 275 atoms): 37 to 43 s each on one H200.", "HSE06 relaxation in our DFT code, 3 runs (274 atoms): 17 to 25 s each on one H200.", "HISS single point with a search for lower states in our DFT code, 2 runs (274 atoms): 55 to 69 s each on one H200.", "HISS single point with a search for lower states in our DFT code, 2 runs (274 to 275 atoms): 59 to 75 s each on one H100.", "TASK single point with a search for lower states in our DFT code, 4 runs (274 to 275 atoms): 131 to 207 s each on 16 vCPUs (AMD EPYC).", "relaxations with a learned potential, and not DFT, 2 runs (276 atoms): 10 to 18 s each on one shared H100.", "HSE06 single point with a search for lower states in our DFT code (276 atoms): 1,236 s on 32 vCPUs (AMD EPYC).", "HISS single point with a search for lower states in our DFT code (276 atoms): 1,497 s on 32 vCPUs (Intel Xeon).", "r²SCAN displacements of hydrogen in our DFT code (276 atoms): 823 s on 16 vCPUs (Intel Xeon)."]}